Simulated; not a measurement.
{"formula": "Pd8Ga2Bi", "space_group": "C2/m", "property": "optical response and colour of a metal", "method": {"name": "r²SCAN", "program": "dft", "known_error": "In our tests on 21 metals, its reflectance near 633 nm missed the measured one by 4 percentage points in the median, but by 19 to 28 in copper, TiN and AuAl₂, and in an earlier test by 38 in VN."}, "notes": ["The spectrum is that of independent particles, without local fields or spin–orbit coupling. The free electrons' damping isn't calculated, but taken as 0.1 eV. The transitions between bands are smeared by 0.1 eV, and their lifetimes, which would smooth peaks and dips, are left out.", "A reflectance is a flat surface's at normal incidence, and the colour is that of its mirror reflection in daylight. They and ε are means over polarisations. The film is free-standing and has that mean ε, and the sunlight is AM1.5G. The sphere is far smaller than the wavelength, and a value for a range is a mean over photon energy.", "The lowest plasmon is taken as the first energy at which ε₁ rises through zero with an ε₂ under 2, or under 5 if that zero is sharp."], "values": {"unscreened_plasma_energy_of_free_electrons_eV": 4.91, "least_unscreened_plasma_energy_over_polarisations_eV": 4.36, "polarisation_of_plasmon_and_onset": "in the direction in which the crystal conducts best", "lowest_plasmon_eV": null, "interband_onset_eV": null, "reflectance_percent": {"450 nm": 51, "550 nm": 58, "633 nm": 61, "650 nm": 61}, "permittivity_at_633_nm": {"ε1": -6.7, "ε2": 18}, "interband_ε2": {"0.5 eV": 67, "0.75 eV": 46, "1 eV": 33, "1.25 eV": 26, "1.5 eV": 22, "2 eV": 17, "3 eV": 11, "5 eV": 6.4}, "plasmonic_quality_−ε1/ε2_at_633_nm": 0.37, "colour_CIELAB": {"L*": 81, "a*": 0, "b*": 6, "C*": 6}, "sunlight_absorbed_by_an_opaque_piece_percent": 36, "daylight_through_a_10_nm_film_percent": 28, "width_of_hyperbolic_range_eV": 0.0, "absorption_of_a_small_sphere_in_water_um2_per_um3": {"400 to 700 nm": 20, "700 to 1350 nm": 5.1}, "mean_interband_ε2_from_800_to_2500_nm": 36}, "structure": {"cell": {"a": 14.389, "b": 3.993, "c": 6.454, "beta": 109.81}, "sites": [["Pd", "4i", 0.0992, 0, 0.4805], ["Pd", "4i", 0.178, 0, 0.9377], ["Pd", "4i", 0.3221, 0, 0.7292], ["Pd", "4i", 0.4647, 0, 0.2679], ["Ga", "4i", 0.2974, 0, 0.3225], ["Bi", "2a", 0, 0, 0]], "relaxed_in": "r²SCAN", "starting_structure": "a calculated one from the Alexandria database"}, "ground_state": {"method": "r²SCAN", "program": "dft", "energy_above_hull_meV_per_atom": 20, "magnetic_order": "none"}, "notes_on_the_results": {"notes": ["The free electrons' plasma energy is 4.91 eV (5.6 at 6° from c, 4.7 along b and 4.4 nearly perpendicular to the bc plane). The plasmon is given for light polarised in the direction in which the crystal conducts best. That polarisation's ε₁ first rises through zero at 7.07 eV, but with an ε₂ of 3.9 that is too damped to count as a plasmon. With such a loss a zero counts only if its width is under a fifth of its energy, and this one's width is more than that energy. That polarisation has no plasmon up to 24 eV.", "For light polarised in the direction in which the crystal conducts best, the ε₂ of the transitions between bands is already over 1 at 0.3 eV, the lowest energy that is looked at, so no onset is given.", "At 633 nm, depending on the polarisation, the reflectance runs from 58 to 63%, a contrast of 4 points by the unrounded values.", "The absorption of a small sphere of it in water has no strong, clear peak between 0.5 and 5 eV, but rises to 69 μm² per μm³ by 5 eV. The sphere's plasmon needs ε₁ near −3.5 and a small ε₂.", "From 6.65 eV to 7.28 eV, ε₁ is negative for one polarisation and positive for another. But to count as hyperbolic it has to be larger in size than ε₂ in both, and no such range is 0.05 eV wide. Within that stretch it comes nearest at 6.91 eV, where ε is −0.38 + 4.0i along b and 0.37 + 3.9i nearly perpendicular to the bc plane."]}, "run_times": {"this_property": ["r²SCAN single point with independent-particle optics (11 atoms, 384 k-points, 188 bands, k·p interpolation between the k-points): 74 s on 16 vCPUs (AMD EPYC)."]}}